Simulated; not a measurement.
{"formula": "LaAlGe", "space_group": "P6_3/mmc", "property": "optical response and colour of a metal", "method": {"name": "r²SCAN", "program": "dft", "known_error": "In our tests on 21 metals, its reflectance near 633 nm missed the measured one by 4 percentage points in the median, but by 19 to 28 in copper, TiN and AuAl₂, and in an earlier test by 38 in VN."}, "notes": ["The spectrum is that of independent particles, without local fields or spin–orbit coupling. The free electrons' damping isn't calculated, but taken as 0.1 eV. The transitions between bands are smeared by 0.1 eV, and their lifetimes, which would smooth peaks and dips, are left out.", "A reflectance is a flat surface's at normal incidence, and the colour is that of its mirror reflection in daylight. They and ε are means over polarisations. The film is free-standing and has that mean ε, and the sunlight is AM1.5G. The sphere is far smaller than the wavelength, and a value for a range is a mean over photon energy. The dip is the lowest clear local minimum from 390 to 750 nm, and its place is only rough.", "r²SCAN misplaces the f levels of La, so the transitions from or to them are unreliable.", "The lowest plasmon is taken as the first energy at which ε₁ rises through zero with an ε₂ under 2, or under 5 if that zero is sharp. The strongest peak of energy loss can lie far higher. Over 8 eV ε₁ often grazes zero, so the plasmon can be many eV wide, and another zero could have counted. Its energy hasn't been tested against measurement."], "structure": {"cell": {"a": 4.275, "c": 8.972}, "sites": [["La", "2a", 0, 0, 0], ["Al", "2c", "1/3", "2/3", 0.25], ["Ge", "2d", "1/3", "2/3", 0.75]], "relaxed_in": "r²SCAN", "starting_structure": "a calculated one from the Alexandria database"}, "values": {"unscreened_plasma_energy_of_free_electrons_eV": 2.75, "least_unscreened_plasma_energy_over_polarisations_eV": 2.36, "polarisation_of_plasmon_and_onset": "across c", "lowest_plasmon_eV": 13.66, "interband_onset_eV": null, "reflectance_percent": {"450 nm": 42, "550 nm": 45, "633 nm": 50, "650 nm": 53}, "permittivity_at_633_nm": {"ε1": -1.7, "ε2": 13}, "dip_in_reflectance": {"wavelength_nm": 420, "reflectance_percent": 41}, "interband_ε2": {"0.5 eV": 58, "0.75 eV": 41, "1 eV": 36, "1.25 eV": 26, "1.5 eV": 31, "2 eV": 12, "3 eV": 12, "5 eV": 7.8}, "plasmonic_quality_−ε1/ε2_at_633_nm": 0.14, "colour_CIELAB": {"L*": 73, "a*": 3, "b*": 3, "C*": 4}, "sunlight_absorbed_by_an_opaque_piece_percent": 45, "daylight_through_a_10_nm_film_percent": 34, "width_of_hyperbolic_range_eV": 0.0, "absorption_of_a_small_sphere_in_water_um2_per_um3": {"400 to 700 nm": 18, "700 to 1350 nm": 5.3}, "mean_interband_ε2_from_800_to_2500_nm": 36}, "ground_state": {"method": "r²SCAN", "program": "dft", "energy_above_hull_meV_per_atom": 29, "magnetic_order": "none"}, "notes_on_the_results": {"notes": ["The free electrons' plasma energy is 2.75 eV (2.9 across c and 2.4 along c). The plasmon is given for light polarised across c, where the crystal conducts best. That polarisation's ε₁ first rises through zero at 1.96 eV, but with an ε₂ of 14 that is too damped to count as a plasmon. The lowest zero that is sharp, or has little loss, is the plasmon at 13.66 eV.", "For light polarised across c, the ε₂ of the transitions between bands is already over 1 at 0.3 eV, the lowest energy that is looked at, so no onset is given. A clear window, in which it stays under 1 just above the plasmon, is looked for only where the plasmon lies under 5 eV.", "At 633 nm, depending on the polarisation, it reflects 48% across c and 55% along c, a contrast of 8 points by the unrounded values.", "The absorption of a small sphere of it in water has no strong, clear peak between 0.5 and 5 eV, but rises to 70 μm² per μm³ by 5 eV. The sphere's plasmon needs ε₁ near −3.5 and a small ε₂.", "From 3.45 eV to 5.06 eV, ε₁ is negative for one polarisation and positive for another, and that is the widest of several such stretches. But to count as hyperbolic it has to be larger in size than ε₂ in both, and no such range is 0.05 eV wide. Within that stretch it comes nearest at 4.56 eV, where ε is −5.6 + 9.2i across c and 2.9 + 9.4i along c.", "The remaining notes are on the crystal's structure and ground state.", "The crystal lies 29 meV per atom above another structure of this formula, a measured one (COD 4343609) in space group I4_1md."]}, "run_times": {"this_property": ["r²SCAN single point with independent-particle optics (6 atoms, 500 k-points, 95 bands, k·p interpolation between the k-points): 42 s on 4 vCPUs (Intel Xeon)."]}}